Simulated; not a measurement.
{"material": "amorphous SiO₂/largely crystalline HfO₂ with an oxide layer of 75% Ga and 25% La", "family": "dipole layers between amorphous silica and largely crystalline hafnia", "design": {"dopant": "Ga", "codopant": "La", "share": 25}, "added_cations_1e14_per_cm2": {"Ga": 5.44, "La": 1.81}, "method": "Learned potentials made this structure. NEP89 quenched the two films, and PET-MAD relaxed them, and then, with every mass set to 25 u, melted the middle of the stack at 5000 K, held it at 3200 K for 4.5 ps, cooled it to 1400 K in 9 ps and then to 100 K, and relaxed it. r²SCAN at 500 eV (PAW, Γ point, dipole correction) then relaxed it for up to 12 steps, towards 0.12 eV/Å. Atoms tagged 0 stayed where the potentials put them, and those tagged 2 moved as one body. The undoped stacks' and crystalline oxides' values were calculated beforehand in the DFT code, with the same PAW files. A threshold shift is the vacuum step of a blank, which is the same stack with a layer of HfO₂, less this stack's.", "check_against_measurements": "This method missed its check: for six elements, differences between mean shifts were 0.32 V off, where 0.25 was allowed and predicting no change gives 0.44. That supports a large change's direction, and not its size. The other quantities are unchecked. No measured shift was compared for Ga.", "limits": "There is no silicon channel, gate metal or fixed charge, and the layer was put at the interface by hand. The potentials have no explicit long-range electrostatics. PET-MAD's energies favour large dipoles more than r²SCAN's do, so it probably exaggerates differences between layers. The slab's free faces can set its gap. The melt's height is fixed by an assumed volume for each oxide, which the added thickness mostly repeats.", "note": "This is one small glass. Its step scatters from glass to glass by 0.6 to 1.2 V, depending on the layer, so only the mean of many is a prediction. A state's shares are as the DFT code divides it among the atoms, and another division would give other shares.", "zero_of_the_shifts": "The blank only adds HfO₂ to HfO₂, which should shift nothing, yet its vacuum step lies 0.26 ± 0.05 V from that of the stack with no layer, for an unknown cause. So the zero of these shifts is unsure by about that much, and those from the blank were mostly more negative than the measured ones. This layer's mean shift is negative from the blank and positive from the stack with no layer, so the calculation doesn't show which way it moves a threshold.", "threshold_shift_of_all_cells_V": {"mean": -0.151, "standard_error": 0.07, "cells": 128, "mean_from_the_stack_with_no_layer": 0.114}, "r2SCAN": {"vacuum_step_hafnia_less_silica_eV": -1.919, "slab_gap_eV": 3.976, "highest_filled_state_shares": {"Si": 0.0, "O": 0.94, "Hf": 0.05, "Ga": 0.01, "La": 0.0}, "lowest_empty_state_shares": {"Si": 0.0, "O": 0.36, "Hf": 0.44, "Ga": 0.04, "La": 0.16}, "threshold_shift_V": 0.303, "largest_force_left_eV_per_angstrom": 0.119, "dopants": {"Ga": {"effective_coordination_number": 3.89, "oxygen_bond_angstrom": 1.858, "share_of_its_oxygens_on_Si": 0.35, "share_of_its_oxygens_on_Hf": 0.7}, "La": {"effective_coordination_number": 5.72, "oxygen_bond_angstrom": 2.469, "share_of_its_oxygens_on_Si": 0.15, "share_of_its_oxygens_on_Hf": 0.77}}, "Si_O_Si_bridges": 42, "oxygens_on_one_Si": 12, "O_O_bonds": 0}, "structure_from_the_learned_potentials": {"cell_angstrom": [10.5, 10.5, 29.0], "elements": "Si O Si O O O O O O Si O O O O Si Si O Si O Si O O O O Si O Si Si O O Si O O Si Si Si O O O Si O Si O O O Si Si Si Si O O O O O O O O O O O Si Si O O Si O O Si O O O O Hf O O O O O O O O O O O Hf Hf Hf O Hf O O O O O Hf Hf O O Hf O Hf O O O Hf O O O O Hf Hf O O Hf O O O O Hf Hf O O Hf Hf O O Hf O O Hf O O O Hf Hf O O O Hf O Hf O Hf O O Ga Ga Ga O O O O O La Ga O O O O Ga O O Ga La", "tags": "11101010110010101110000110000110000010011010110111100110111000100001110011112122211211121222111221212222121122212221211121121112211112211221222211111111111111111111", "positions_angstrom": [[5.328, 8.659, 11.88], [10.494, 0.866, 10.48], [0.132, 0.418, 12.062], [9.895, 1.526, 6.322], [3.561, 1.643, 12.616], [2.95, 8.216, 5.6], [4.076, 9.097, 12.696], [3.954, 6.67, 9.024], [6.026, 3.279, 12.734], [6.348, 1.592, 16.299], [7.539, 0.433, 5.553], [5.524, 9.154, 5.524], [7.134, 2.965, 15.951], [8.316, 4.594, 7.965], [8.056, 9.39, 11.558], [4.426, 3.384, 8.847], [1.891, 2.493, 10.594], [7.199, 4.604, 9.141], [4.888, 1.795, 15.533], [0.412, 2.685, 6.864], [1.203, 8.597, 7.511], [1.874, 0.763, 8.489], [1.94, 2.366, 6.448], [7.107, 6.076, 9.849], [7.217, 6.544, 11.399], [10.326, 4.081, 6.3], [7.068, 9.426, 5.995], [8.041, 10.284, 8.594], [0.317, 2.795, 8.493], [5.17, 8.812, 10.262], [9.982, 3.091, 13.261], [9.375, 7.399, 7.545], [2.1, 6.208, 7.094], [9.219, 7.242, 5.927], [4.06, 9.236, 6.254], [2.875, 1.327, 7.299], [8.553, 2.775, 12.554], [3.12, 4.274, 8.519], [8.546, 5.795, 5.602], [7.387, 3.698, 11.981], [6.664, 9.517, 12.44], [1.636, 7.568, 6.321], [8.272, 7.782, 11.476], [5.764, 4.244, 8.494], [7.433, 3.552, 10.357], [3.177, 2.808, 11.474], [8.265, 1.59, 6.43], [4.001, 8.271, 9.271], [1.412, 7.44, 10.538], [4.408, 2.972, 10.42], [7.751, 10.106, 10.15], [0.289, 7.352, 5.395], [3.415, 0.221, 6.255], [1.472, 6.975, 12.076], [2.6, 8.492, 10.075], [9.588, 9.929, 8.258], [7.666, 5.288, 12.303], [0.266, 1.669, 13.079], [9.246, 10.079, 12.383], [7.849, 1.303, 8.009], [10.303, 8.498, 8.308], [2.657, 5.803, 8.568], [1.527, 6.04, 9.679], [7.112, 9.356, 7.627], [8.732, 4.411, 6.421], [4.313, 8.902, 7.805], [8.168, 8.371, 5.393], [0.984, 1.704, 9.508], [3.092, 4.128, 12.458], [0.063, 8.132, 9.885], [4.19, 2.051, 7.945], [7.878, 3.098, 5.928], [2.405, 9.874, 19.526], [6.02, 1.395, 17.956], [3.378, 8.21, 18.836], [4.558, 4.853, 14.884], [0.778, 4.336, 23.606], [3.049, 3.205, 17.587], [4.279, 4.337, 23.606], [0.779, 9.586, 23.606], [9.531, 1.927, 21.597], [4.382, 0.02, 19.993], [1.655, 7.858, 16.822], [7.779, 9.585, 23.606], [2.662, 1.494, 16.313], [2.8, 4.731, 16.162], [6.285, 2.754, 19.538], [4.28, 9.585, 23.606], [3.597, 8.714, 16.629], [6.03, 9.903, 21.786], [6.028, 1.93, 21.597], [9.53, 9.902, 21.786], [8.283, 3.34, 19.66], [1.499, 5.697, 14.841], [0.157, 6.647, 16.239], [2.528, 8.435, 23.177], [4.276, 7.145, 23.544], [3.93, 6.429, 16.895], [9.53, 3.186, 23.179], [9.945, 6.806, 18.228], [4.28, 5.77, 22.076], [7.781, 4.336, 23.607], [7.782, 7.144, 23.547], [4.281, 1.896, 23.553], [1.86, 6.89, 18.834], [2.529, 4.654, 21.788], [2.913, 10.462, 17.679], [8.949, 1.55, 17.608], [9.53, 4.65, 21.784], [6.03, 3.185, 23.18], [9.53, 8.434, 23.177], [0.787, 0.565, 19.951], [0.779, 7.144, 23.55], [4.281, 0.523, 22.081], [2.524, 7.181, 21.593], [4.369, 3.067, 19.953], [0.78, 1.895, 23.552], [0.854, 5.575, 20.057], [4.498, 3.072, 13.947], [9.605, 1.689, 19.423], [2.531, 1.933, 21.598], [0.812, 8.455, 19.639], [9.624, 4.834, 19.155], [2.529, 3.187, 23.181], [9.221, 4.467, 17.159], [5.5, 8.928, 17.618], [2.632, 3.805, 19.504], [6.031, 4.653, 21.788], [6.03, 7.178, 21.594], [6.192, 10.06, 19.112], [7.634, 8.639, 19.357], [0.465, 3.2, 19.303], [7.616, 0.833, 19.957], [7.781, 0.52, 22.079], [0.779, 5.772, 22.077], [9.758, 3.454, 14.8], [4.986, 8.135, 15.127], [7.78, 1.894, 23.548], [0.781, 0.522, 22.08], [2.683, 3.079, 14.975], [7.782, 5.769, 22.077], [9.533, 7.178, 21.594], [6.029, 8.435, 23.176], [2.531, 9.906, 21.789], [5.826, 7.101, 12.08], [9.264, 7.804, 19.709], [1.577, 5.359, 12.932], [5.234, 6.392, 15.532], [7.082, 0.278, 15.772], [6.226, 4.383, 18.313], [9.332, 7.698, 15.368], [0.821, 1.741, 16.49], [6.867, 6.239, 16.35], [5.784, 6.648, 18.864], [2.926, 10.337, 13.262], [3.552, 5.622, 19.588], [0.209, 4.294, 12.5], [2.961, 10.25, 15.126], [1.418, 10.022, 12.336], [9.728, 2.62, 16.374], [8.069, 6.01, 19.925], [1.431, 5.282, 17.548], [7.374, 4.521, 16.841], [7.355, 8.745, 15.063]]}, "structure_after_r2SCAN": {"cell_angstrom": [10.5, 10.5, 29.0], "elements": "Si O Si O O O O O O Si O O O O Si Si O Si O Si O O O O Si O Si Si O O Si O O Si Si Si O O O Si O Si O O O Si Si Si Si O O O O O O O O O O O Si Si O O Si O O Si O O O O Hf O O O O O O O O O O O Hf Hf Hf O Hf O O O O O Hf Hf O O Hf O Hf O O O Hf O O O O Hf Hf O O Hf O O O O Hf Hf O O Hf Hf O O Hf O O Hf O O O Hf Hf O O O Hf O Hf O Hf O O Ga Ga Ga O O O O O La Ga O O O O Ga O O Ga La", "tags": "11101010110010101110000110000110000010011010110111100110111000100001110011112122211211121222111221212222121122212221211121121112211112211221222211111111111111111111", "positions_angstrom": [[5.346, 8.71, 11.861], [10.49, 0.899, 10.483], [0.14, 0.473, 12.064], [9.895, 1.526, 6.322], [3.571, 1.793, 12.618], [2.95, 8.216, 5.6], [4.061, 9.204, 12.589], [3.954, 6.67, 9.024], [6.083, 3.38, 12.661], [6.411, 2.012, 16.139], [7.539, 0.433, 5.553], [5.524, 9.154, 5.524], [7.109, 3.413, 15.732], [8.316, 4.594, 7.965], [8.071, 9.444, 11.546], [4.426, 3.384, 8.847], [1.903, 2.51, 10.569], [7.193, 4.639, 9.123], [4.919, 2.121, 15.429], [0.412, 2.685, 6.864], [1.203, 8.597, 7.511], [1.874, 0.763, 8.489], [1.94, 2.366, 6.448], [7.072, 6.112, 9.835], [7.231, 6.599, 11.376], [10.326, 4.081, 6.3], [7.068, 9.426, 5.995], [8.041, 10.284, 8.594], [0.317, 2.795, 8.493], [5.21, 8.793, 10.236], [10.051, 3.19, 13.143], [9.375, 7.399, 7.545], [2.1, 6.208, 7.094], [9.219, 7.242, 5.927], [4.06, 9.236, 6.254], [2.875, 1.327, 7.299], [8.614, 2.83, 12.488], [3.12, 4.274, 8.519], [8.546, 5.795, 5.602], [7.456, 3.768, 11.929], [6.676, 9.576, 12.422], [1.636, 7.568, 6.321], [8.278, 7.841, 11.432], [5.764, 4.244, 8.494], [7.479, 3.593, 10.32], [3.178, 2.885, 11.427], [8.265, 1.59, 6.43], [4.02, 8.269, 9.261], [1.426, 7.492, 10.505], [4.435, 2.981, 10.41], [7.751, 10.157, 10.15], [0.289, 7.352, 5.395], [3.415, 0.221, 6.255], [1.493, 7.08, 12.05], [2.612, 8.53, 10.032], [9.588, 9.929, 8.258], [7.743, 5.352, 12.26], [0.29, 1.736, 13.073], [9.25, 10.136, 12.39], [7.849, 1.303, 8.009], [10.303, 8.498, 8.308], [2.657, 5.803, 8.568], [1.533, 6.072, 9.678], [7.112, 9.356, 7.627], [8.732, 4.411, 6.421], [4.313, 8.902, 7.805], [8.168, 8.371, 5.393], [0.988, 1.712, 9.5], [3.126, 4.268, 12.326], [0.063, 8.159, 9.881], [4.19, 2.051, 7.945], [7.878, 3.098, 5.928], [2.511, 10.285, 19.363], [6.111, 1.838, 17.792], [3.476, 8.62, 18.648], [4.6, 5.184, 14.695], [0.886, 4.818, 23.413], [3.119, 3.562, 17.445], [4.388, 4.818, 23.413], [0.887, 10.067, 23.414], [9.639, 2.409, 21.404], [4.494, 0.45, 19.812], [1.765, 8.219, 16.616], [7.887, 10.066, 23.413], [2.716, 1.842, 16.177], [2.877, 5.076, 16.028], [6.404, 3.211, 19.345], [4.389, 10.067, 23.413], [3.68, 9.097, 16.46], [6.138, 10.384, 21.594], [6.136, 2.411, 21.404], [9.639, 10.384, 21.593], [8.395, 3.803, 19.497], [1.524, 5.934, 14.706], [0.241, 6.998, 16.046], [2.637, 8.916, 22.984], [4.384, 7.626, 23.351], [4.029, 6.782, 16.715], [9.638, 3.667, 22.986], [10.064, 7.235, 18.027], [4.388, 6.252, 21.883], [7.89, 4.817, 23.414], [7.89, 7.625, 23.354], [4.389, 2.377, 23.36], [1.947, 7.317, 18.634], [2.637, 5.136, 21.595], [3.032, 10.857, 17.534], [8.944, 2.021, 17.469], [9.639, 5.131, 21.591], [6.138, 3.666, 22.987], [9.639, 8.916, 22.984], [0.908, 1.012, 19.76], [0.888, 7.625, 23.357], [4.389, 1.005, 21.888], [2.632, 7.662, 21.4], [4.49, 3.542, 19.777], [0.889, 2.376, 23.359], [0.949, 6.022, 19.876], [4.537, 3.366, 13.833], [9.714, 2.133, 19.246], [2.64, 2.414, 21.405], [0.905, 8.884, 19.446], [9.731, 5.269, 18.955], [2.638, 3.668, 22.988], [9.319, 4.909, 16.942], [5.624, 9.328, 17.451], [2.733, 4.242, 19.348], [6.139, 5.134, 21.595], [6.139, 7.66, 21.402], [6.302, 10.514, 18.918], [7.765, 9.111, 19.15], [0.552, 3.639, 19.118], [7.722, 1.292, 19.779], [7.889, 1.002, 21.886], [0.887, 6.254, 21.884], [9.839, 3.711, 14.637], [5.059, 8.507, 14.972], [7.888, 2.375, 23.356], [0.889, 1.004, 21.887], [2.714, 3.417, 14.855], [7.89, 6.251, 21.884], [9.641, 7.659, 21.402], [6.138, 8.917, 22.983], [2.639, 10.388, 21.596], [5.853, 7.153, 12.103], [9.363, 8.224, 19.502], [1.594, 5.452, 12.838], [5.277, 6.745, 15.298], [7.186, 0.717, 15.636], [6.356, 4.826, 18.118], [9.426, 8.052, 15.2], [0.874, 2.05, 16.445], [6.924, 6.643, 16.116], [5.843, 7.072, 18.64], [2.98, 10.514, 13.157], [3.66, 6.065, 19.413], [0.304, 4.33, 12.314], [3.024, 10.557, 15.014], [1.437, 10.095, 12.33], [9.829, 2.981, 16.24], [8.191, 6.482, 19.725], [1.531, 5.662, 17.412], [7.472, 4.945, 16.612], [7.432, 9.125, 15.037]]}, "run_times": ["melt and quench of 2 cells with the learned potential PET-MAD, 64 runs (164 atoms): 2,254 to 5,695 s each on 4 vCPUs (AMD EPYC, Intel Xeon).", "r²SCAN relaxation, 128 runs (164 atoms): 129 to 1,368 s each on 16 vCPUs (AMD EPYC, Intel Xeon).", "HSE06 single point, 4 runs (164 atoms): 398 to 776 s each on 16 vCPUs (AMD EPYC)."]}